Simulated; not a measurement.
{"formula": "Cs3SrCr2Br9", "space_group": "P-3m1", "property": "orbital make-up of the electronic states", "method": {"name": "r²SCAN+U+rVV10 (U = 1 eV on Cr), with Löwdin's projections of the states", "program": "our DFT code", "known_error": "In our tests on eleven compounds of Cr to Ni, VASP's U, which acts on other orbitals than our DFT code's, gave the d states 1 to 9 points more of the valence edge, in one made the lowest empty state another band's, and moved the d states' centre up by up to 0.4 eV and the anion's p down by up to 0.6 in the five where those were compared, while another choice of orbitals often changes a share by 10 to 60% of itself."}, "notes": ["Our DFT code projects the states on free atoms' orbitals, made orthogonal by Löwdin's method, and our own script averages over energy, so counts and shares are approximate.", "A shell's centre is the mean energy of the middle 80% of its filled states, over all its element's atoms, and its marks are the means around their 10% and 90% points. Its count includes its share of the bonds, so a formally empty shell has one too.", "Energies are from the Fermi level, and states are counted down to −17 eV. A shell may have gaps between its marks, so its centre is a mean and needn't be a level. Weight in a distant band can pull a mark far out, and the centre too.", "The U lowers the filled states of the shell that it acts on and raises the empty ones, so these figures depend on its size.", "Densities of states are of both spins, and are converged to about 5%, except beside narrow peaks and in dips. Those at the Fermi level are averaged over about 0.1 eV, so beside a steep edge they take in its tail.", "The empty d shell of Cs isn't projected on, though those of Ca, Sr and Ba are. So the other atoms' figures take in part of that weight, and can read up to about a fifth higher than they would beside one of those three.", "The rest of the states lies in shells that aren't named, such as most elements' outer s, or in no orbital, as between the atoms. Most metals' empty p shells aren't projected on, so their neighbours' counts and shares take in part of that weight.", "The empty d shell of Sr is projected on for the shares, and not for the counts.", "The d shell of Sr is wide enough to take in part of the neighbours' states, so its weight at the Fermi level can be too high.", "These states are calculated without spin–orbit coupling, which would split Br 4p and Cs 5p.", "The remaining notes are on the crystal's structure and ground state.", "r²SCAN+U+rVV10 can choose the wrong magnetic order, or give one to a crystal that really has none."], "caution": "The crystal's structure or ground state is in some doubt; see the notes after the results.", "values": {"filled_shells": {"Cs 5p": {"electrons_per_atom": 6.0, "centre_eV": -8.54, "lower_mark_eV": -8.6, "upper_mark_eV": -8.4}, "Cr 3d": {"electrons_per_atom": 4.7, "centre_eV": -2.31, "lower_mark_eV": -4.3, "upper_mark_eV": -0.5}, "Br 4p": {"electrons_per_atom": 5.6, "centre_eV": -3.31, "lower_mark_eV": -4.7, "upper_mark_eV": -2.2}}, "states_at_the_fermi_level_per_eV_per_atom": 0.076, "mean_states_per_eV_per_atom_in_ranges_from_the_fermi_level": {"−1.5 to 0 eV": 0.089, "−0.3 to 0 eV": 0.15, "0 to 0.3 eV": 0.12, "0 to 1.5 eV": 0.089}, "shares_at_the_fermi_level_percent": {"Cr 3d": 68, "Br 4p": 22, "Sr 4d": 1, "the rest": 9}, "states_at_the_fermi_level_per_eV_per_atom_of_its_element": {"Sr 4d": 0.014, "Cr 3d": 0.39, "Br 4p": 0.028}}, "structure": {"cell": {"a": 7.74, "c": 9.551}, "sites": [["Cs", "1a", 0, 0, 0], ["Cs", "2d", "1/3", "2/3", 0.3281], ["Sr", "1b", 0, 0, 0.5], ["Cr", "2d", "1/3", "2/3", 0.8484], ["Br", "3e", 0.5, 0, 0], ["Br", "6i", 0.1757, 0.8243, 0.6842]], "relaxed_in": "r²SCAN+U+rVV10 (U = 1 eV on Cr)", "starting_structure": "a calculated one from the Alexandria database"}, "ground_state": {"method": "r²SCAN+U+rVV10", "program": "our DFT code", "energy_above_hull_meV_per_atom": 42, "magnetic_order": "ferromagnetic", "kind_of_order_is_decided_in_this_method": false}, "notes_on_the_results": {"notes": ["Within 1.5 eV of the Fermi level the density of states, per eV and atom and averaged over about 0.1 eV, is highest (0.94) at the lower end of that range. Within 1.5 eV of the Fermi level it is lowest (0.000) at the upper end of that range.", "The remaining notes are on the crystal's structure and ground state.", "The magnetic order is undecided, since the lowest states are too close to rank with confidence.", "The Cr ions lie on a symmetry axis and, by a rough count from the net moment, may have their d level partly filled, and no run started from a Jahn–Teller distortion that alternates from ion to ion. So r²SCAN+U+rVV10 could have missed a gap that needs such a distortion, or an order of the orbitals or charges.", "The electrons with a U may settle in several states, and this is the lowest that a search found in this cell.", "The crystal comes out as a metal with its U, which suits insulators: a U favours moments, and an order of charges or orbitals that would open a gap can be missed."]}, "run_times": {"this_property": ["Our DFT code, r²SCAN+U+rVV10 single point with density of states, 2 runs (15 atoms, 144 k-points, 700-point k-mesh for the density of states, spin-polarised): 85 to 86 s each on 16 vCPUs (Intel Xeon).", "Of these, the runs added for the analysis of the shells (methods run: r²SCAN+U+rVV10) used 23 vCPU-minutes.", "Of these, the runs added for the analysis of the Fermi level (methods run: r²SCAN+U+rVV10) used 23 vCPU-minutes.", "A calculation may also rest on runs that weren't added for it."]}}